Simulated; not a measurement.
{"material": "amorphous Si₁₃Te₈₇", "family": "infrared chalcogenide glasses", "design": {"base": "Te", "second": "Si", "second_percent": 13, "third": null, "third_percent": 0, "fourth": null, "fourth_percent": 0}, "nominal_atomic_percent": {"Si": 13.0, "Te": 87.0}, "method": "One cell of this glass, which learned potentials quenched from the melt and DFT then relaxed. One cell's values scatter about the glass's. The melts were cooled under a load, which was chosen to bring six trial glasses near their measured densities. So fast a quench leaves more disorder than a real glass has, and the composition may really crystallise or unmix. VASP then calculated the cells in r²SCAN+rVV10 at one k-point, without spin. A cell counts as relaxed if no force is over 0.15 eV/Å. A learned potential proposes how the ions follow a strain or a field, and directions in which it slides are pinned. That can leave one cell's modulus a fifth too high. The moduli are Voigt's averages, an upper bound. Neighbours are counted within 0.4 Å of the sum of their covalent radii but not across four-membered rings, and their means are over the atoms. The mean bond length averages each kind of bond's median. The formation energy is from the elements' crystals and molecules, whose runs had their own cutoff and k-meshes, with no correction. The electrons' responses are plain r²SCAN's. The spectrum is of independent electrons on a finer mesh, with the empty bands raised by HSE06's shift. Tauc's line is fitted where α is 100,000 to 400,000 per cm. The index is at 1550 nm, from that spectrum alone. The index leaves out the defects' absorption, below the Tauc gap or under 0.25 eV in r²SCAN. A nearly gapless cell's index can be a fifth from the others'.", "check_against_measurements": {"summary": "Against measurements on chalcogenide films and glasses, this method's mean error, and its root-mean-square error in a change, were: density 3% low and 4% (32 cases, and 1 with no value); Young's modulus 14% low and 20% (32 cases); index 7% high and 11% (18 cases); dielectric constant κ 4% high and 24% (8 cases, and 2 with no value); Tauc gap 22% low and 29% (27 cases). Over amorphous materials of all sorts, they were 1% high and 2% for 50 bond lengths, and 1% high and 13% for 53 coordination numbers. Between like materials the Tauc gap did no better than predicting no change. There were too few cases to judge dielectric constant κ. No formation energy or thermal conductivity was compared.", "properties": {"density": {"bar": "met", "least_change_taken_as_resolved": "10%"}, "Young's modulus": {"bar": "missed, with an error in a change of 20%, against a bar of 13% and 44% for predicting no change", "least_change_taken_as_resolved": "22%"}, "refractive index": {"bar": "missed, with an error in a change of 11%, against a bar of 3.5% and 22% for predicting no change", "least_change_taken_as_resolved": "13%"}, "mean bond length": {"bar": "missed, with an error in a change of 2.7% among films, against a bar of 2% and 22% for predicting no change", "least_change_taken_as_resolved": "4%"}, "mean coordination number": {"bar": "missed, with an error in a change of 13% (15% among films), against a bar of 10% and 69% for predicting no change", "least_change_taken_as_resolved": "17%"}}, "failed": {"Tauc gap, between like materials": "an error in a change of 29%, against a bar of 9% and 24% for predicting no change"}}, "atoms_in_the_cell": {"Si": 13, "Te": 87}, "density_g_per_cm3": 5.273, "youngs_modulus_gpa": 19.138, "mean_coordination": 2.42, "mean_bond_length_angstrom": 2.732, "formation_energy_ev_per_atom": 0.085, "refractive_index": 4.552, "tauc_gap_ev": 0.684, "bulk_modulus_gpa": 15.259, "shear_modulus_gpa": 7.412, "hse06_gap_between_levels_at_gamma_ev": 0.454, "failures": ["It gave no response to a field. Its gap in r²SCAN is under 0.25 eV, which is too narrow for a finite field."], "structure_from_the_learned_potential": {"cubic_cell_side_angstrom": 15.223, "positions_angstrom": {"Si": [[12.776, 11.596, 12.988], [8.118, 11.087, 4.507], [2.062, 6.406, 11.766], [1.822, 4.38, 5.542], [13.646, 8.791, 5.468], [9.266, 14.198, 3.711], [7.4, 12.491, 6.248], [11.646, 1.682, 7.308], [1.381, 11.304, 4.987], [5.937, 10.982, 9.19], [0.592, 7.968, 5.807], [3.949, 2.197, 10.723], [2.102, 6.517, 14.148]], "Te": [[12.423, 9.721, 7.411], [11.531, 5.274, 10.934], [0.336, 4.633, 3.531], [12.449, 15.176, 5.644], [1.75, 13.729, 5.663], [6.207, 1.006, 13.59], [10.87, 13.245, 12.807], [13.575, 11.156, 10.644], [7.805, 12.348, 10.217], [8.437, 0.59, 11.874], [1.642, 1.957, 6.287], [4.35, 6.053, 10.635], [12.932, 13.538, 1.027], [5.259, 9.097, 14.716], [9.917, 2.555, 13.123], [3.004, 3.949, 9.174], [8.367, 8.725, 5.37], [10.44, 8.596, 10.68], [10.224, 10.82, 0.556], [2.204, 14.917, 0.315], [7.712, 14.89, 5.575], [13.466, 8.373, 11.155], [3.857, 13.172, 1.873], [7.278, 5.156, 0.732], [4.55, 1.614, 6.784], [6.809, 2.636, 2.683], [14.096, 11.128, 4.571], [8.169, 7.54, 14.57], [4.219, 14.578, 4.228], [14.12, 5.625, 13.165], [1.624, 12.634, 11.04], [4.13, 10.581, 10.903], [6.347, 12.121, 13.95], [5.074, 12.208, 7.166], [10.455, 12.041, 4.34], [4.896, 6.647, 6.944], [10.754, 7.629, 8.141], [7.559, 3.45, 8.939], [11.532, 13.744, 9.074], [2.09, 1.306, 12.195], [8.867, 1.537, 1.138], [13.737, 2.357, 8.555], [2.797, 10.533, 14.311], [12.001, 9.395, 13.952], [2.79, 3.491, 1.994], [1.552, 7.823, 3.408], [11.612, 0.71, 14.633], [4.483, 8.638, 5.072], [0.692, 5.903, 7.243], [1.885, 9.797, 6.97], [14.687, 13.069, 7.537], [9.875, 8.034, 1.578], [2.517, 10.707, 2.795], [4.192, 6.556, 0.322], [13.056, 14.477, 11.282], [4.212, 4.812, 4.903], [0.751, 8.666, 14.609], [6.611, 7.736, 3.475], [6.835, 8.648, 8.812], [4.736, 0.281, 9.245], [3.645, 14.164, 12.26], [5.517, 3.444, 12.303], [10.994, 3.967, 6.439], [10.868, 0.876, 3.403], [1.17, 8.483, 10.745], [14.822, 13.857, 3.033], [12.162, 2.623, 10.965], [4.703, 1.547, 1.091], [8.646, 10.787, 13.429], [0.805, 1.041, 2.357], [0.625, 4.412, 11.098], [14.184, 2.365, 4.68], [6.084, 8.573, 11.617], [7.972, 13.864, 1.552], [9.675, 5.053, 2.13], [0.516, 14.736, 9.438], [12.966, 2.787, 0.84], [6.912, 11.231, 2.342], [9.813, 0.669, 8.756], [14.328, 8.031, 1.914], [14.692, 12.663, 14.249], [12.382, 7.263, 3.974], [8.748, 5.632, 10.133], [8.259, 3.821, 6.263], [0.847, 4.531, 15.012], [11.654, 5.006, 0.022], [9.186, 11.733, 7.885]]}}, "structure_relaxed_by_dft": {"cubic_cell_side_angstrom": 15.341, "positions_angstrom": {"Si": [[12.841, 11.835, 13.065], [8.175, 11.189, 4.487], [2.064, 6.479, 11.873], [1.771, 4.275, 5.642], [13.79, 8.775, 5.62], [9.267, 14.296, 3.575], [7.481, 12.618, 6.205], [11.584, 1.85, 7.155], [1.369, 11.261, 4.995], [6.122, 11.005, 9.188], [0.638, 7.969, 5.92], [3.9, 1.945, 10.829], [2.21, 6.632, 14.246]], "Te": [[12.665, 9.396, 7.74], [11.162, 5.141, 11.699], [0.296, 4.61, 3.66], [12.433, 0.014, 5.592], [1.65, 13.764, 5.414], [6.875, 0.686, 12.918], [10.739, 13.266, 13.023], [13.609, 11.359, 10.712], [7.99, 12.349, 10.223], [9.312, 1.43, 11.906], [1.636, 1.839, 6.378], [4.289, 5.94, 10.726], [12.81, 14.088, 0.796], [5.31, 9.327, 14.73], [10.077, 3.558, 13.793], [2.885, 3.799, 9.412], [8.389, 8.867, 5.467], [10.646, 8.673, 10.923], [10.477, 11.038, 0.744], [2.197, 15.023, 0.37], [7.683, 15.007, 5.418], [13.612, 8.313, 11.617], [3.796, 13.097, 1.782], [7.376, 5.145, 0.861], [4.515, 1.605, 6.961], [6.922, 2.636, 2.291], [14.192, 11.105, 4.675], [8.267, 7.846, 14.759], [4.15, 14.396, 4.169], [14.001, 5.83, 13.178], [1.096, 12.385, 11.463], [4.247, 10.67, 10.868], [6.634, 12.255, 13.707], [5.186, 12.193, 7.157], [10.518, 12.171, 4.271], [4.959, 6.418, 6.988], [10.932, 7.287, 8.56], [7.553, 3.678, 8.859], [11.587, 13.979, 9.139], [2.1, 1.016, 12.36], [9.084, 1.442, 0.832], [13.618, 2.6, 8.494], [2.726, 10.724, 14.342], [12.306, 9.624, 14.198], [2.878, 3.477, 1.758], [1.661, 7.67, 3.525], [11.832, 1.256, 14.569], [4.483, 8.528, 5.221], [0.809, 5.917, 7.374], [1.903, 9.856, 7.059], [14.72, 13.143, 7.659], [9.924, 8.306, 1.605], [2.547, 10.479, 2.902], [4.335, 6.768, 0.244], [13.138, 14.87, 11.268], [4.192, 4.617, 4.998], [0.841, 8.733, 14.83], [6.651, 7.838, 3.582], [6.894, 8.619, 8.841], [4.542, 0.04, 9.263], [3.504, 13.915, 12.371], [5.678, 3.124, 12.203], [10.952, 4.026, 6.013], [10.856, 0.896, 3.242], [1.176, 8.535, 10.837], [14.681, 14.054, 2.904], [12.602, 2.329, 11.059], [4.688, 1.526, 0.837], [9.005, 10.932, 13.604], [0.809, 1.041, 2.388], [0.581, 4.488, 11.263], [14.104, 2.422, 4.971], [5.999, 8.588, 11.634], [7.968, 13.861, 1.424], [9.595, 5.239, 2.528], [0.574, 14.527, 9.591], [13.25, 2.957, 1.073], [6.94, 11.244, 2.321], [9.841, 0.764, 8.654], [14.562, 8.071, 2.03], [14.711, 13.165, 14.194], [12.603, 7.29, 4.012], [8.643, 5.724, 10.408], [8.202, 4.501, 6.315], [1.141, 4.507, 15.084], [11.841, 5.262, 0.769], [9.311, 11.845, 7.803]]}}, "run_times": ["melt and quench on a learned NEP in LAMMPS, and an anneal on PET-MAD-S 1.6, 6 runs (100 atoms): 871 to 1,377 s each on 4 vCPUs (AMD EPYC).", "r²SCAN+rVV10 relaxation in VASP, 6 runs (100 atoms): 1,173 to 4,879 s each on 16 vCPUs (AMD EPYC).", "r²SCAN response to a field in VASP, with no result, 3 runs: 126 to 134 s each on 16 vCPUs (AMD EPYC).", "r²SCAN+rVV10 elastic constants in VASP, 6 runs (100 atoms): 860 to 2,123 s each on 16 vCPUs (AMD EPYC, Intel Xeon).", "HSE06 levels in VASP, 4 runs (100 atoms): 212 to 363 s each on 16 vCPUs (AMD EPYC).", "r²SCAN optical spectrum in VASP, 4 runs (100 atoms): 506 to 1,250 s each on 16 vCPUs (AMD EPYC).", "r²SCAN response to a field in VASP (100 atoms): 4,413 s on 16 vCPUs (AMD EPYC).", "r²SCAN+rVV10 force constants in VASP (100 atoms): 816 s on 16 vCPUs (AMD EPYC)."]}